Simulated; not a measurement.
{"formula": "PtSb2", "space_group": "Pa-3", "property": "the elastic constants, and the bulk, shear and Young's moduli", "method": {"name": "small strains, starting from the crystal as relaxed in r²SCAN", "program": "VASP 6.6.1", "run_in": "r²SCAN", "as_run": ["VASP strained the relaxed crystal, in r²SCAN."], "in_general": "The cell is strained slightly along each independent direction, its atoms are relaxed, and the elastic constants are read from the stresses, in the ground state's own method and magnetic order. The moduli are Hill's means for a dense polycrystal at 0 K. They say how a perfect crystal gives at first, and nothing of when it yields or breaks. Our DFT code, VASP or ABINIT gives the forces and stresses, and our own scripts fit the constants to them. Outside our DFT code they also relax the atoms, and they correct VASP's stress for its cutoff."}, "notes": ["VASP strained the relaxed crystal, in r²SCAN."], "values": {"bulk_modulus_in_GPa": 117, "shear_modulus_in_GPa": 71, "Young's_modulus_in_GPa": 176}, "structure": {"cell": {"a": 6.506}, "sites": [["Pt", "4a", 0, 0, 0], ["Sb", "8c", 0.3753, 0.3753, 0.3753]], "relaxed_in": "r²SCAN", "starting_structure": "a measured one from the Crystallography Open Database"}, "notes_on_the_results": {"notes": ["Elastic constants in GPa (atoms relaxed under strains of about 2%): C₁₁ = 245, C₁₂ = 53.6, C₄₄ = 57.5.", "A polycrystal, by Hill's mean: bulk modulus 117 GPa, shear modulus 70.5 GPa, Young's modulus 176 GPa, Poisson's ratio 0.25."]}, "run_times": {"this_calculation": ["The learned potential PET-OMat, finite-difference Hessian to precondition DFT's relaxation, 2 runs (12 atoms): 6 s each on 4 vCPUs (AMD EPYC).", "VASP, r²SCAN relaxation in a fixed cell for the elastic constants, 2 runs (12 atoms, 9×9×9 k-mesh): 40 min (3 steps) and 52 min (4 steps) on 32 vCPUs (Intel Xeon).", "Together these used 49 vCPU-hours."]}}